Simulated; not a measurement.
{"formula": "ZnIn2Se3S", "space_group": "P1", "property": "band gap", "method": {"name": "HSE06, without phonons or spin–orbit coupling, but for the values that name the coupling", "program": "dft", "known_error": "In our tests on 150 semiconductors to which it gave 1 to 4 eV, HSE06 missed the measured gap by 0.3 eV on average, and was up to about 1 eV too narrow in ionic ones."}, "notes": ["In our tests on 16 gaps under 4 eV, HSE06 with the coupling was 0.2 eV narrower than measured on average, and it can be 1 eV narrower in an ionic crystal."], "values": {"band_gap_eV": 2.06, "gap_type": "direct", "valence_top_at": "Γ", "conduction_bottom_at": "Γ", "least_direct_gap_eV": 2.06, "band_gap_with_spin_orbit_eV": 1.97}, "structure": {"cell": {"a": 5.64, "b": 5.649, "c": 6.952, "alpha": 66.15, "beta": 66.18, "gamma": 89.61}, "sites": [["Zn", "1a", 0, 0, 0], ["In", "1a", 0.5071, 0.4895, 0.0034], ["In", "1a", 0.756, 0.2444, 0.5091], ["Se", "1a", 0.1366, 0.0735, 0.2685], ["Se", "1a", 0.3513, 0.8616, 0.7384], ["Se", "1a", 0.6067, 0.6475, 0.2692], ["S", "1a", 0.9011, 0.3707, 0.7541]], "relaxed_in": "r²SCAN+rVV10", "starting_structure": "a calculated one from the Open Quantum Materials Database"}, "ground_state": {"method": "r²SCAN+rVV10", "program": "dft", "energy_above_hull_meV_per_atom": 10, "band_gap_eV": 1.56, "magnetic_order": "none"}, "notes_on_the_results": {"notes": ["The gap with spin–orbit coupling is HSE06's, less the 0.09 eV that the coupling takes from the gap in r²SCAN on this structure."]}, "run_times": {"this_property": ["HSE06 single point (7 atoms, 4×4×4 k-mesh): 19 s on 16 vCPUs (AMD EPYC).", "r²SCAN single point, 2 runs (7 atoms): 13 s (4×4×4 k-mesh) and 38 s (240 k-points) on 4 vCPUs (AMD EPYC).", "r²SCAN single point with band energies (7 atoms, 4×4×4 k-mesh, bands at 202 k-points): 14 s on 16 vCPUs (AMD EPYC).", "r²SCAN single point with band energies (7 atoms, 4×4×4 k-mesh, bands at 7 k-points): 14 s on 4 vCPUs (AMD EPYC).", "r²SCAN+SOC single point with band energies (7 atoms, 4×4×4 k-mesh, with a search for the band edges over many further k-points): 37 s on 16 vCPUs (AMD EPYC).", "Together these used 23 vCPU-minutes.", "Of these, the runs added for a study of the band edges with spin–orbit coupling (methods run: r²SCAN, r²SCAN+SOC) used 18 vCPU-minutes.", "A calculation may also rest on runs that weren't added for it."]}}